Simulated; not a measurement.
{"formula": "C8H12N2S4", "space_group": "P2_1/c", "property": "refractive index and optical absorption", "method": {"name": "r²SCAN+rVV10 by independent particles, moved to HSE06's gap, without excitons, local fields, phonons or spin–orbit coupling", "program": "dft", "known_error": "In our tests on three crystals of molecules or rare-gas atoms the refractive index was 6 to 9% too high, partly because their relaxed cells are denser than the measured ones."}, "notes": ["Local fields, which are strong in a molecule or a molecular ion, would lower the index most along its bonds, and can halve the birefringence.", "The onsets rest on HSE06's gap, which is too narrow in such crystals, and leave out excitons, which lower a real edge and so take back much of that error, or reverse it. In our two tests, that gap lay 0.3 and 0.4 eV above the measured edge of absorption.", "Coordinates of k are in the reciprocal axes of the conventional cell.", "The remaining notes are on the crystal's structure and ground state.", "In a crystal of molecules, the gap in r²SCAN+rVV10 was typically 35 to 45% narrower than by G₀W₀ in our tests."], "structure": {"cell": {"a": 5.539, "b": 9.918, "c": 10.036, "beta": 96.53}, "sites": [["C", "4e", -0.0098, 0.2017, 0.3712], ["C", "4e", 0.0184, 0.7233, 0.2813], ["C", "4e", 0.2722, 0.0614, 0.2461], ["C", "4e", 0.4379, 0.5591, 0.5296], ["H", "4e", 0.0088, 0.2045, 0.9279], ["H", "4e", 0.0524, 0.1769, 0.6963], ["H", "4e", 0.167, 0.6458, 0.102], ["H", "4e", 0.206, 0.7192, 0.3279], ["H", "4e", 0.2424, 0.5577, 0.4996], ["H", "4e", 0.5147, 0.6547, 0.501], ["N", "4e", 0.1265, 0.122, 0.159], ["S", "4e", 0.2615, 0.1006, 0.4182], ["S", "4e", 0.4861, 0.5591, 0.7115]], "relaxed_in": "r²SCAN+rVV10", "starting_structure": "a measured one from the Crystallography Open Database"}, "values": {"refractive_index_at_long_wavelengths": 1.84, "electronic_permittivity": 3.39, "refractive_index_at_589_nm": 1.88, "refractive_index_at_589_nm_by_polarisation": {"along b": 1.81, "at 7° from a": 1.84, "nearly perpendicular to the ab plane": 1.99}, "birefringence_at_long_wavelengths": 0.156, "birefringence_at_589_nm": 0.172, "abbe_number": 30, "onset_of_direct_absorption_at_1_per_μm_eV": 4.86, "onset_above_band_gap_eV": 0.0, "onset_of_direct_absorption_at_10_per_μm_eV": 4.96, "direct_absorption_at_589_nm_per_μm": 0, "efficiency_of_an_ideal_solar_cell_0.5_μm_thick_by_direct_absorption_percent": 0.0}, "ground_state": {"method": "r²SCAN+rVV10", "program": "dft", "energy_above_hull_meV_per_atom": 189, "magnetic_order": "none"}, "notes_on_the_results": {"notes": ["Every transition is moved up by 0.92 eV, which makes the least direct gap 4.86 eV, as in HSE06. That is also its band gap, to within 0.02 eV.", "The transition across r²SCAN+rVV10's least direct gap, at the zone-boundary point k = (0.5, 0, 0), is forbidden or nearly so: its Kane energy 2|p|²/m is under 0.01 eV. The first transition at that point whose mean Kane energy is 1 eV or more lies 0.12 eV higher.", "Some polarisation reaches 1 per μm at 4.86 eV, and at 5.05 eV all of them do, a spread of 0.20 eV. The first polarisation lies at 27° from c and the last at 23° from a, 87° apart.", "Up to 12 eV, the mean ε₂, smoothed by 0.1 eV, has peaks of 3.9 at 5.8 eV, 4.3 at 8.2 eV and 4.2 at 11.1 eV.", "The remaining notes are on the crystal's structure and ground state.", "Its volume ends 7% smaller than in the measured structure from which it began. The calculation leaves out thermal and zero-point expansion."]}, "run_times": {"this_property": ["HSE06 single point with band energies (52 atoms, 12 k-points, bands at 7 k-points): 21 s on 16 vCPUs (AMD EPYC).", "r²SCAN+rVV10 single point with independent-particle optics (52 atoms, 45 k-points, 208 bands, k·p interpolation between the k-points): 28 s on 16 vCPUs (AMD EPYC).", "r²SCAN+rVV10 single point with independent-particle optics (52 atoms, 45 k-points, 1 k-point for the optics, 80 empty bands): 24 s on 16 vCPUs (AMD EPYC).", "Together these used 19 vCPU-minutes."]}}